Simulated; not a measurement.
{"formula": "Bi4Cu3V2O14", "space_group": "P-1", "property": "relaxed structure and formation energy", "method": {"name": "r²SCAN", "program": "dft", "known_error": "On oxides and halides in our tests, it missed measured formation enthalpies by 0.07 eV per atom and volumes by 1% on average. Its competing phases and elements may have used any of our builds. Put on one zero, their energies agreed within 0.13 meV per atom in nine of ten, but about one magnetic run in fifty ended in another state."}, "notes": ["A learned potential took the relaxation's first steps, and DFT finished it. No distortion of lower symmetry was looked for, except any that an order of spins or orbitals brings, so the crystal may be unstable against one.", "The values with spin–orbit coupling rest on a further run, with no atom moved and the spins started along c. All the others leave it out. In our tests on four compounds of Pb, formation energies lay 0.12 eV per atom below measured enthalpies on average without the coupling, and 0.03 below with it.", "The hull is built from a list of measured and predicted phases of these elements, in the same method. Most of those were relaxed by a learned potential and then loosely by DFT, which in a few left the potential's cell as it was.", "In our tests the cohesive energies of 22 transition metals missed by 0.4 eV per atom on average, and a compound carries its elements' errors in proportion.", "Without spin–orbit coupling, which lowers free atoms of Tl, Pb, Bi and Po, the cohesive energy is too high.", "A label such as Bi1 counts that element's sites, in the structure's order.", "Our list of phases has no other structure of this formula, so none was compared.", "r²SCAN binds monovalent Cu in oxides too weakly against divalent Cu and the metal, by about 0.1 eV for each Cu atom in our test against measurement. So it makes Cu₂O unstable against CuO and Cu, though the real one is stable.", "Its gap is called direct or indirect in the zone of the magnetic cell, which is twice as large as the crystal's primitive cell and folds its bands.", "r²SCAN can choose the wrong magnetic order, or give one to a crystal that really has none."], "caution": "Some of these results are doubtful; see the notes after them.", "values": {"formation_energy_eV_per_atom": -1.594, "energy_above_hull_meV_per_atom": 0, "cohesive_energy_eV_per_atom": 4.63, "band_gap_eV": 1.38, "gap_is_direct": false, "least_direct_gap_eV": 1.46, "density_g_per_cm3": 7.27, "volume_Å3_per_atom": 13.43, "magnetic_order": "antiferromagnetic", "kind_of_order_is_decided_in_this_method": true, "net_moment_μB_per_formula_unit": 0.0, "formation_energy_with_spin_orbit_eV_per_atom": -1.512, "band_gap_with_spin_orbit_eV": 1.37, "dimensions_of_bonding": 3, "is_polar": false, "nearest_neighbours_Å": {"V–O": 1.69, "Cu–O": 1.91, "Bi–O": 2.24}, "neighbours": {"Bi1": "7 O (4 at 2.24 to 2.36 and 3 at 2.72 to 2.93 Å) [1 more O at 3.05 Å]", "Bi2": "7 O at 2.25 to 2.88 Å [1 more O at 3.13 Å]", "Cu1": "6 O (2 at 1.95, 2 at 1.96 and 2 at 2.65 Å) [CuO₄ square, angles 85 to 95°]", "Cu2": "4 O (2 at 1.91 and 2 at 1.93 Å) [CuO₄ square, angles 87 to 98°]", "V": "4 O (1 at 1.69, 2 at 1.71 and 1 at 1.73 Å) [VO₄ tetrahedron]", "O1": "1 V at 1.71 Å, 1 Cu at 1.91 Å (V–O–Cu 144°) and 1 Bi at 2.88 Å", "O2": "1 V at 1.71 Å and 2 Bi at 2.66 and 2.72 Å", "O3 and O5": "2 Cu at 1.93 to 1.96 Å (103 to 116° apart) and 2 Bi at 2.24 to 2.49 Å", "O4": "4 Bi at 2.24 to 2.36 Å", "O6": "1 V at 1.73 Å and 3 Bi (1 at 2.46, 1 at 2.80 and 1 at 2.93 Å)", "O7": "1 V at 1.69 Å and 2 Cu at 1.91 and 2.65 Å"}, "shortest_distances_of_other_pairs_Å": {"Cu–Cu": 3.04, "Bi–Cu": 3.22, "Cu–V": 3.28, "Bi–V": 3.43, "Bi–Bi": 3.65}, "lowest_mixture_of_other_formulas": [{"formula": "BiVO4", "space_group": "I4_1/a", "share_of_atoms": 0.522, "formation_energy_eV_per_atom": -2.116, "structure_is_from": "the Materials Project"}, {"formula": "Bi2CuO4", "space_group": "P4/ncc", "share_of_atoms": 0.304, "formation_energy_eV_per_atom": -1.162, "structure_is_from": "the Materials Project"}, {"formula": "CuO", "space_group": "C2/c", "share_of_atoms": 0.174, "formation_energy_eV_per_atom": -0.771, "structure_is_from": "the Materials Project"}], "energy_above_that_mixture_meV_per_atom": -3}, "measured": ["Measured at 293 K: a = 5.317 Å, b = 8.095 Å, c = 7.917 Å, α = 104.99°, β = 109.63° and γ = 90.62° (Deacon et al., Acta Crystallographica C, 1994; COD 2009934). The relaxed volume is 0.2% larger. In the measured cell, the relaxed fractional coordinates put every atom within 0.11 Å of its measured place.", "Measured: volume 13.40 Å³/atom (293 K, diffraction)."], "structure": {"cell": {"a": 5.308, "b": 8.069, "c": 7.974, "alpha": 105.24, "beta": 109.6, "gamma": 90.27}, "sites": [["Bi", "2i", 0.0936, 0.6988, 0.2054], ["Bi", "2i", 0.4122, 0.6389, 0.8457], ["Cu", "1a", 0, 0, 0], ["Cu", "2i", 0.4171, 0.0202, 0.7775], ["V", "2i", 0.1726, 0.2486, 0.4278], ["O", "2i", 0.1382, 0.8456, 0.6095], ["O", "2i", 0.1207, 0.4057, 0.3153], ["O", "2i", 0.2173, 0.1419, 0.9251], ["O", "2i", 0.2463, 0.4955, -0.0011], ["O", "2i", 0.2664, 0.8339, 0.0463], ["O", "2i", 0.3279, 0.3334, 0.6654], ["O", "2i", 0.3511, 0.0964, 0.3431]], "relaxed_in": "r²SCAN", "before_relaxation": {"source": "a calculated one from the Alexandria database", "space_group": "P-1", "cell": {"a": 5.342, "b": 8.085, "c": 8.202, "alpha": 106.22, "beta": 106.56, "gamma": 91.73}, "sites": [["Bi", "2i", 0.0835, 0.7009, 0.204], ["Bi", "2i", 0.4492, 0.6425, 0.852], ["Cu", "1a", 0, 0, 0], ["Cu", "2i", 0.4277, 0.0117, 0.7702], ["V", "2i", 0.1721, 0.2519, 0.4265], ["O", "2i", 0.1633, 0.8163, 0.6225], ["O", "2i", 0.2078, 0.3958, 0.3098], ["O", "2i", 0.2163, 0.1357, 0.9153], ["O", "2i", 0.2462, 0.4977, 0.0017], ["O", "2i", 0.2633, 0.844, 0.0508], ["O", "2i", 0.2922, 0.3482, 0.6616], ["O", "2i", 0.3334, 0.0738, 0.3663]]}}, "notes_on_the_results": {"notes": ["The crystal's relaxation moved far from the starting structure.", "Through its 7 O, Bi1 shares a face with 1 Bi, edges with 4 Bi and 1 Cu, and corners with 2 Bi, 2 Cu and 3 V. Through its 7 O, Bi2 shares a face with 1 Bi, edges with 4 Bi, 1 Cu and 1 V, and corners with 3 Cu and 1 V. Through its 6 O, Cu1 shares edges with 2 Bi and 2 Cu, and corners with 4 Bi, 2 Cu (Cu–O–Cu 116°) and 2 V. Through its 4 O, Cu2 shares edges with 1 Bi and 1 Cu, and corners with 3 Bi, 1 Cu (Cu–O–Cu 116°) and 2 V. Through its 4 O, V shares an edge with 1 Bi, and corners with 4 Bi and 3 Cu.", "The formation energy is relative to rhombohedral Bi, fcc Cu, bcc V and O₂ molecules.", "By learned potentials' estimate, a mixture with Bi₃VO₇ (from OQMD, space group P-1), which is large and not calculated here, lies about 3 meV per atom below the lowest calculated mixture of competing phases. The estimate rests on a structure that a learned potential relaxed, and DFT didn't.", "The relaxed crystal is itself among the listed phases, one from the Materials Project, and the Materials Project or the COD lists a sample in its space group.", "Without a U, the gap in r²SCAN of a compound with moments on an open d shell can be several times too narrow."]}, "run_times": {"relaxation_and_ground_state": ["The learned potential PET-OMat, first guess at the structure, which DFT may not use (23 atoms): 12 s on 4 vCPUs (AMD EPYC).", "r²SCAN single point, 27 runs: from 9 s (23 atoms, 72 k-points, light settings) to 40 s (46 atoms, 64 k-points, spin-polarised) on 16 vCPUs, summing to 11 min.", "r²SCAN relaxation, 2 runs (spin-polarised): 40 s (46 atoms, 18 k-points, 9 steps) and 53 s (23 atoms, 60 k-points, 13 steps) on 16 vCPUs (AMD EPYC).", "r²SCAN single point with band energies, 4 runs (46 atoms, spin-polarised): from 26 s (12 k-points, bands at 14 k-points) to 1.8 min (64 k-points, bands at 94 k-points) on 16 vCPUs (AMD EPYC), summing to 4.6 min.", "r²SCAN+SOC single point with band energies (46 atoms, 12 k-points, bands at 14 k-points): 93 s on 16 vCPUs (AMD EPYC).", "Together these used 5.0 vCPU-hours."]}}